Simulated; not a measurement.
{"material": "amorphous Si₀.₈Al₀.₂O₀.₇₆N₀.₇₆ on 4H-SiC", "family": "amorphous insulators on GaN and silicon carbide", "design": {"channel": "4H-SiC", "host": "Si", "guest": "Al", "share": 0.2, "nitrogen": 0.5}, "what": "one periodic stack of amorphous Si₀.₈Al₀.₂O₀.₇₆N₀.₇₆ and 4H-SiC(0001), with two interfaces", "formula": "Al10C120H24N42O42Si159", "method": "Quenched from the melt with the learned potential PET-MAD, and partly relaxed in r²SCAN with the channel's inner planes held. The barriers use this stack's line-up, HSE06 edges for the channel, and dielectric-dependent PBE0 edges for the vibrating glass. The channel is two mirrored halves, whose backs are capped with hydrogen and face each other across a gap.", "check_against_measurements": {"summary": "Barriers for holes were compared with 18 photoemission values from three groups, mostly of simple oxides on GaN. A change of insulator within one group's values was 0.63 eV off, against 1.03 eV for predicting no change, but among the metal oxides alone it was hardly better than predicting no change. Barriers for electrons failed the same check (1.6 eV off, no better than no change), and oxynitrides, the interface's own dipole and the other properties are unchecked.", "properties": {"barrier for holes": {"bar": "missed, with an error in a change of 0.63 eV, where 0.5 was allowed and predicting no change gives 1.03", "least_change_taken_as_resolved": "0.65 eV"}}, "failed": {"barrier for electrons": "an error in a change of 1.63 eV, against a bar of 0.50 and 1.60 for predicting no change"}}, "known_limit": "Against 12 measured cases on GaN and SiC, ten of this method's conduction edges were within about 0.8 eV, as often high as low. MgO's was about 3 eV too low, and that of an oxide of Al and Ti 1.5 eV too high. So a change in the barrier for electrons between insulators was no better than predicting none.", "caveats": ["By our own rule, a cell is partly crystallised if its cations' strongest Bragg peak is over half a perfect crystal's. Glassy ones have 0.15 to 0.4 of it, and some lie between.", "The hybrid's gaps of these glasses can miss those of real films by about 2 eV either way. Silica's is 9.9 eV against a measured 8.9 (Afanas'ev and Stesmans, 2000), and MgO's barriers on GaN are 2.3 eV for holes and 0.1 for electrons, against a measured 1.2 and 2.8 (Supardan and colleagues, 2019)."], "against_photoemission": "This very pair wasn't compared. In the check's SiO₂ on 4H-SiC, the insulator's conduction edge over the channel's valence edge is 0.13 eV above one group's measured value, and the barrier for holes is 0.88 eV above one group's measured value. Nitrogen moves the valence edge, and this design may miss by another amount.", "quench_ps": 13.8, "partly_crystallised": false, "strongest_bragg_peak_of_the_cations": 0.218, "barriers_ev": {"electrons": 0.337, "holes": 2.64}, "r2scan_gap_at_one_k_point_ev": 0.548, "largest_force_left_ev_angstrom": 0.074, "structure_from_learned_potential": {"lattice_angstrom": [[9.228, 5.328, 0.0], [-9.228, 5.328, 0.0], [0.0, 0.0, 47.349]], "sites_fractional": [["Si", 0.993, 0.4943, 0.5796], ["Si", 0.1648, 0.835, 0.5823], ["Si", 0.0024, 0.0089, 0.58], ["Si", 0.1691, 0.3429, 0.5791], ["Si", 0.335, 0.675, 0.5788], ["Si", 0.3371, 0.1753, 0.5794], ["Si", 0.4932, 0.5043, 0.5777], ["Si", 0.6754, 0.8419, 0.5791], ["Si", 0.5015, 0.0062, 0.5804], ["Si", 0.6598, 0.3437, 0.5783], ["Si", 0.8321, 0.6697, 0.5719], ["Si", 0.8397, 0.1712, 0.5786], ["C", 0.1617, 0.6683, 0.5673], ["C", 0.3304, 0.0015, 0.567], ["C", 0.1686, 0.1729, 0.5661], ["C", 0.332, 0.5076, 0.5643], ["C", 0.505, 0.8399, 0.566], ["C", 0.4966, 0.3391, 0.564], ["C", 0.6651, 0.6696, 0.5656], ["C", 0.8369, 0.0054, 0.5646], ["C", 0.6694, 0.1755, 0.5672], ["C", 0.8331, 0.5034, 0.565], ["C", 0.0009, 0.838, 0.567], ["C", 0.0014, 0.3361, 0.5647], ["Si", 0.166, 0.6672, 0.5265], ["Si", 0.3325, 0.9996, 0.5266], ["Si", 0.1669, 0.1681, 0.5261], ["Si", 0.3325, 0.5007, 0.5252], ["Si", 0.5011, 0.8349, 0.5261], ["Si", 0.4985, 0.3333, 0.525], ["Si", 0.6655, 0.667, 0.5249], ["Si", 0.8341, 0.0016, 0.5254], ["Si", 0.6669, 0.1678, 0.5264], ["Si", 0.8336, 0.4999, 0.5248], ["Si", 0.0015, 0.8349, 0.5255], ["Si", 0.0006, 0.3336, 0.5254], ["C", 0.1667, 0.5, 0.5124], ["C", 0.3333, 0.8333, 0.5124], ["C", 0.1667, 1.0, 0.5124], ["C", 0.3333, 0.3333, 0.5124], ["C", 0.5, 0.6667, 0.5124], ["C", 0.5, 0.1667, 0.5124], ["C", 0.6667, 0.5, 0.5124], ["C", 0.8333, 0.8333, 0.5124], ["C", 0.6667, 1.0, 0.5124], ["C", 0.8333, 0.3333, 0.5124], ["C", 0.0, 0.6667, 0.5124], ["C", 0.0, 0.1667, 0.5124], ["Si", 0.1667, 0.5, 0.4724], ["Si", 0.3333, 0.8333, 0.4724], ["Si", 0.1667, 1.0, 0.4724], ["Si", 0.3333, 0.3333, 0.4724], ["Si", 0.5, 0.6667, 0.4724], ["Si", 0.5, 0.1667, 0.4724], ["Si", 0.6667, 0.5, 0.4724], ["Si", 0.8333, 0.8333, 0.4724], ["Si", 0.6667, 1.0, 0.4724], ["Si", 0.8333, 0.3333, 0.4724], ["Si", 0.0, 0.6667, 0.4724], ["Si", 0.0, 0.1667, 0.4724], ["C", 0.1667, 0.6667, 0.4591], ["C", 0.3333, 0.0, 0.4591], ["C", 0.1667, 0.1667, 0.4591], ["C", 0.3333, 0.5, 0.4591], ["C", 0.5, 0.8333, 0.4591], ["C", 0.5, 0.3333, 0.4591], ["C", 0.6667, 0.6667, 0.4591], ["C", 0.8333, 0.0, 0.4591], ["C", 0.6667, 0.1667, 0.4591], ["C", 0.8333, 0.5, 0.4591], ["C", 0.0, 0.8333, 0.4591], ["C", 0.0, 0.3333, 0.4591], ["Si", 0.1667, 0.6667, 0.4192], ["Si", 0.3333, 0.0, 0.4192], ["Si", 0.1667, 0.1667, 0.4192], ["Si", 0.3333, 0.5, 0.4192], ["Si", 0.5, 0.8333, 0.4192], ["Si", 0.5, 0.3333, 0.4192], ["Si", 0.6667, 0.6667, 0.4192], ["Si", 0.8333, 0.0, 0.4192], ["Si", 0.6667, 0.1667, 0.4192], ["Si", 0.8333, 0.5, 0.4192], ["Si", 0.0, 0.8333, 0.4192], ["Si", 0.0, 0.3333, 0.4192], ["C", 1.0, 0.5, 0.4061], ["C", 0.1667, 0.8333, 0.4061], ["C", 0.0, 0.0, 0.4061], ["C", 0.1667, 0.3333, 0.4061], ["C", 0.3333, 0.6667, 0.4061], ["C", 0.3333, 0.1667, 0.4061], ["C", 0.5, 0.5, 0.4061], ["C", 0.6667, 0.8333, 0.4061], ["C", 0.5, 1.0, 0.4061], ["C", 0.6667, 0.3333, 0.4061], ["C", 0.8333, 0.6667, 0.4061], ["C", 0.8333, 0.1667, 0.4061], ["Si", 1.0, 0.5, 0.3661], ["Si", 0.1667, 0.8333, 0.3661], ["Si", 0.0, 0.0, 0.3661], ["Si", 0.1667, 0.3333, 0.3661], ["Si", 0.3333, 0.6667, 0.3661], ["Si", 0.3333, 0.1667, 0.3661], ["Si", 0.5, 0.5, 0.3661], ["Si", 0.6667, 0.8333, 0.3661], ["Si", 0.5, 1.0, 0.3661], ["Si", 0.6667, 0.3333, 0.3661], ["Si", 0.8333, 0.6667, 0.3661], ["Si", 0.8333, 0.1667, 0.3661], ["C", 0.1667, 0.6667, 0.3527], ["C", 0.3333, 0.0, 0.3527], ["C", 0.1667, 0.1667, 0.3527], ["C", 0.3333, 0.5, 0.3527], ["C", 0.5, 0.8333, 0.3527], ["C", 0.5, 0.3333, 0.3527], ["C", 0.6667, 0.6667, 0.3527], ["C", 0.8333, 0.0, 0.3527], ["C", 0.6667, 0.1667, 0.3527], ["C", 0.8333, 0.5, 0.3527], ["C", 0.0, 0.8333, 0.3527], ["C", 0.0, 0.3333, 0.3527], ["H", 0.1667, 0.6667, 0.3301], ["H", 0.3333, 0.0, 0.3301], ["H", 0.1667, 0.1667, 0.3301], ["H", 0.3333, 0.5, 0.3301], ["H", 0.5, 0.8333, 0.3301], ["H", 0.5, 0.3333, 0.3301], ["H", 0.6667, 0.6667, 0.3301], ["H", 0.8333, 0.0, 0.3301], ["H", 0.6667, 0.1667, 0.3301], ["H", 0.8333, 0.5, 0.3301], ["H", 0.0, 0.8333, 0.3301], ["H", 0.0, 0.3333, 0.3301], ["Si", 0.0031, 0.4963, 0.9974], ["Si", 0.1629, 0.8301, 0.9992], ["Si", 0.0023, 0.9996, 0.9993], ["Si", 0.1694, 0.3341, 0.9989], ["Si", 0.3397, 0.6739, 0.9977], ["Si", 0.3386, 0.164, 0.9993], ["Si", 0.5025, 0.4992, 0.0015], ["Si", 0.6678, 0.8311, 0.0001], ["Si", 0.5042, 0.9997, 0.0001], ["Si", 0.6687, 0.3307, 0.0], ["Si", 0.8328, 0.6671, 0.9997], ["Si", 0.8376, 0.1679, 0.9988], ["C", 0.1685, 0.6658, 0.0115], ["C", 0.3332, 0.9961, 0.0128], ["C", 0.1709, 0.1664, 0.0118], ["C", 0.3357, 0.5032, 0.012], ["C", 0.5035, 0.8347, 0.0136], ["C", 0.5014, 0.3316, 0.0136], ["C", 0.6686, 0.666, 0.0143], ["C", 0.8356, 0.9995, 0.0124], ["C", 0.6698, 0.1662, 0.0136], ["C", 0.8361, 0.5002, 0.0115], ["C", 0.9995, 0.8324, 0.0137], ["C", 0.0029, 0.3333, 0.0135], ["Si", 0.1671, 0.6662, 0.0521], ["Si", 0.333, 0.999, 0.0528], ["Si", 0.1673, 0.1666, 0.0525], ["Si", 0.3332, 0.501, 0.0525], ["Si", 0.5004, 0.8336, 0.0531], ["Si", 0.5001, 0.3328, 0.0532], ["Si", 0.6674, 0.6669, 0.0536], ["Si", 0.8338, 0.0002, 0.0526], ["Si", 0.6675, 0.1666, 0.0531], ["Si", 0.8341, 0.4999, 0.0523], ["Si", 0.9997, 0.8331, 0.0532], ["Si", 0.0004, 0.3335, 0.0527], ["C", 0.1667, 0.5, 0.0664], ["C", 0.3333, 0.8333, 0.0664], ["C", 0.1667, 1.0, 0.0664], ["C", 0.3333, 0.3333, 0.0664], ["C", 0.5, 0.6667, 0.0664], ["C", 0.5, 0.1667, 0.0664], ["C", 0.6667, 0.5, 0.0664], ["C", 0.8333, 0.8333, 0.0664], ["C", 0.6667, 1.0, 0.0664], ["C", 0.8333, 0.3333, 0.0664], ["C", 0.0, 0.6667, 0.0664], ["C", 0.0, 0.1667, 0.0664], ["Si", 0.1667, 0.5, 0.1064], ["Si", 0.3333, 0.8333, 0.1064], ["Si", 0.1667, 1.0, 0.1064], ["Si", 0.3333, 0.3333, 0.1064], ["Si", 0.5, 0.6667, 0.1064], ["Si", 0.5, 0.1667, 0.1064], ["Si", 0.6667, 0.5, 0.1064], ["Si", 0.8333, 0.8333, 0.1064], ["Si", 0.6667, 1.0, 0.1064], ["Si", 0.8333, 0.3333, 0.1064], ["Si", 0.0, 0.6667, 0.1064], ["Si", 0.0, 0.1667, 0.1064], ["C", 0.1667, 0.6667, 0.1197], ["C", 0.3333, 0.0, 0.1197], ["C", 0.1667, 0.1667, 0.1197], ["C", 0.3333, 0.5, 0.1197], ["C", 0.5, 0.8333, 0.1197], ["C", 0.5, 0.3333, 0.1197], ["C", 0.6667, 0.6667, 0.1197], ["C", 0.8333, 0.0, 0.1197], ["C", 0.6667, 0.1667, 0.1197], ["C", 0.8333, 0.5, 0.1197], ["C", 0.0, 0.8333, 0.1197], ["C", 0.0, 0.3333, 0.1197], ["Si", 0.1667, 0.6667, 0.1595], ["Si", 0.3333, 0.0, 0.1595], ["Si", 0.1667, 0.1667, 0.1595], ["Si", 0.3333, 0.5, 0.1595], ["Si", 0.5, 0.8333, 0.1595], ["Si", 0.5, 0.3333, 0.1595], ["Si", 0.6667, 0.6667, 0.1595], ["Si", 0.8333, 0.0, 0.1595], ["Si", 0.6667, 0.1667, 0.1595], ["Si", 0.8333, 0.5, 0.1595], ["Si", 0.0, 0.8333, 0.1595], ["Si", 0.0, 0.3333, 0.1595], ["C", 1.0, 0.5, 0.1727], ["C", 0.1667, 0.8333, 0.1727], ["C", 0.0, 0.0, 0.1727], ["C", 0.1667, 0.3333, 0.1727], ["C", 0.3333, 0.6667, 0.1727], ["C", 0.3333, 0.1667, 0.1727], ["C", 0.5, 0.5, 0.1727], ["C", 0.6667, 0.8333, 0.1727], ["C", 0.5, 1.0, 0.1727], ["C", 0.6667, 0.3333, 0.1727], ["C", 0.8333, 0.6667, 0.1727], ["C", 0.8333, 0.1667, 0.1727], ["Si", 1.0, 0.5, 0.2127], ["Si", 0.1667, 0.8333, 0.2127], ["Si", 0.0, 0.0, 0.2127], ["Si", 0.1667, 0.3333, 0.2127], ["Si", 0.3333, 0.6667, 0.2127], ["Si", 0.3333, 0.1667, 0.2127], ["Si", 0.5, 0.5, 0.2127], ["Si", 0.6667, 0.8333, 0.2127], ["Si", 0.5, 1.0, 0.2127], ["Si", 0.6667, 0.3333, 0.2127], ["Si", 0.8333, 0.6667, 0.2127], ["Si", 0.8333, 0.1667, 0.2127], ["C", 0.1667, 0.6667, 0.226], ["C", 0.3333, 0.0, 0.226], ["C", 0.1667, 0.1667, 0.226], ["C", 0.3333, 0.5, 0.226], ["C", 0.5, 0.8333, 0.226], ["C", 0.5, 0.3333, 0.226], ["C", 0.6667, 0.6667, 0.226], ["C", 0.8333, 0.0, 0.226], ["C", 0.6667, 0.1667, 0.226], ["C", 0.8333, 0.5, 0.226], ["C", 0.0, 0.8333, 0.226], ["C", 0.0, 0.3333, 0.226], ["H", 0.1667, 0.6667, 0.2486], ["H", 0.3333, 0.0, 0.2486], ["H", 0.1667, 0.1667, 0.2486], ["H", 0.3333, 0.5, 0.2486], ["H", 0.5, 0.8333, 0.2486], ["H", 0.5, 0.3333, 0.2486], ["H", 0.6667, 0.6667, 0.2486], ["H", 0.8333, 0.0, 0.2486], ["H", 0.6667, 0.1667, 0.2486], ["H", 0.8333, 0.5, 0.2486], ["H", 0.0, 0.8333, 0.2486], ["H", 0.0, 0.3333, 0.2486], ["N", 0.3388, 0.679, 0.6147], ["O", 0.606, 0.5885, 0.9192], ["Si", 0.5911, 0.9074, 0.8303], ["Si", 0.3635, 0.2334, 0.6844], ["Si", 0.0143, 0.5272, 0.832], ["N", 0.9444, 0.4427, 0.6145], ["O", 0.4001, 0.5887, 0.889], ["N", 0.0194, 0.3455, 0.6654], ["Si", 0.5121, 0.1572, 0.8365], ["N", 0.814, 0.3674, 0.7082], ["N", 0.7744, 0.0361, 0.8194], ["N", 0.5397, 0.8315, 0.7434], ["Si", 0.9923, 0.833, 0.9517], ["O", 0.5079, 0.9994, 0.8357], ["Si", 0.8796, 0.9164, 0.7391], ["O", 0.0065, 0.9829, 0.9645], ["N", 0.0075, 0.012, 0.6161], ["Si", 0.0058, 0.3346, 0.6312], ["Si", 0.6004, 0.7218, 0.7257], ["O", 0.5214, 0.204, 0.9188], ["O", 0.1913, 0.914, 0.8103], ["O", 0.905, 0.9744, 0.7715], ["O", 0.8262, 0.2339, 0.8655], ["O", 0.0934, 0.6557, 0.6672], ["O", 0.6839, 0.238, 0.8181], ["Si", 0.0437, 0.9855, 0.6828], ["N", 0.9768, 0.36, 0.8199], ["Si", 0.5189, 0.8523, 0.9489], ["O", 0.1635, 0.3333, 0.9648], ["N", 0.6126, 0.0479, 0.7013], ["O", 0.5246, 0.5114, 0.967], ["Si", 0.1161, 0.3193, 0.8277], ["O", 0.6514, 0.3056, 0.9658], ["N", 0.0407, 0.3135, 0.9111], ["O", 0.0074, 0.838, 0.6663], ["O", 0.9057, 0.9987, 0.668], ["N", 0.5018, 0.0049, 0.6158], ["O", 0.3053, 0.272, 0.7129], ["Si", 0.4828, 0.5513, 0.6815], ["Si", 0.4856, 0.3617, 0.6287], ["N", 0.4686, 0.5003, 0.6137], ["Al", 0.1597, 0.7117, 0.8694], ["N", 0.477, 0.1673, 0.6915], ["N", 0.2487, 0.6671, 0.7729], ["Al", 0.0089, 0.3261, 0.9498], ["N", 0.2071, 0.1044, 0.6689], ["Si", 0.6675, 0.0192, 0.7341], ["N", 0.9798, 0.4674, 0.7609], ["Si", 0.0376, 0.819, 0.8283], ["O", 0.6177, 0.7442, 0.6892], ["Si", 0.1472, 0.911, 0.7365], ["Si", 0.6566, 0.6592, 0.9526], ["O", 0.0052, 0.5127, 0.8689], ["Si", 0.4679, 0.7723, 0.8884], ["O", 0.2705, 0.0276, 0.8998], ["Al", 0.5962, 0.1515, 0.7834], ["O", 0.2726, 0.4463, 0.8127], ["N", 0.0293, 0.9518, 0.7189], ["Si", 0.8631, 0.3248, 0.7405], ["Si", 0.1009, 0.9422, 0.8917], ["O", 0.1281, 0.8208, 0.9648], ["O", 0.365, 0.5627, 0.6618], ["Si", 0.0309, 0.7312, 0.6463], ["N", 0.556, 0.8644, 0.9152], ["Si", 0.0022, 0.3999, 0.6962], ["Si", 0.668, 0.2385, 0.6896], ["Si", 0.9876, 0.3457, 0.8798], ["N", 0.1651, 0.8425, 0.6204], ["Al", 0.1847, 0.0486, 0.6316], ["N", 0.3357, 0.3151, 0.902], ["N", 0.8585, 0.1624, 0.616], ["Si", 0.2152, 0.7264, 0.6926], ["Si", 0.3589, 0.3947, 0.7372], ["N", 0.7183, 0.2795, 0.6551], ["Al", 0.3053, 0.6252, 0.8084], ["N", 0.2274, 0.414, 0.7533], ["O", 0.237, 0.0428, 0.7601], ["O", 0.7488, 0.7424, 0.74], ["N", 0.3503, 0.1962, 0.6155], ["N", 0.4773, 0.544, 0.7183], ["O", 0.5621, 0.8078, 0.8574], ["Si", 0.4231, 0.9857, 0.6954], ["N", 0.826, 0.6883, 0.9624], ["O", 0.8638, 0.6054, 0.6392], ["Si", 0.7977, 0.4302, 0.6335], ["O", 0.4413, 0.1653, 0.804], ["N", 0.1697, 0.3758, 0.6153], ["Si", 0.1511, 0.5157, 0.747], ["N", 0.1197, 0.3223, 0.8625], ["N", 0.7971, 0.9898, 0.7212], ["N", 0.6467, 0.8088, 0.9637], ["O", 0.1957, 0.6356, 0.8348], ["O", 0.7233, 0.8535, 0.6122], ["N", 0.3659, 0.8444, 0.672], ["Si", 0.4226, 0.8144, 0.7694], ["Al", 0.7273, 0.9515, 0.685], ["Si", 0.3103, 0.015, 0.7875], ["O", 0.0052, 0.4795, 0.9633], ["O", 0.4042, 0.341, 0.7661], ["N", 0.1528, 0.5665, 0.7115], ["N", 0.4708, 0.2239, 0.8622], ["Al", 0.2455, 0.3172, 0.7832], ["O", 0.3674, 0.1583, 0.9651], ["Al", 0.0351, 0.6409, 0.777], ["O", 0.0419, 0.7732, 0.7558], ["Si", 0.448, 0.4938, 0.9065], ["Si", 0.5137, 0.1611, 0.952], ["N", 0.9722, 0.6407, 0.8147], ["Si", 0.8493, 0.9972, 0.6313], ["Si", 0.8161, 0.2108, 0.8312], ["N", 0.4783, 0.3962, 0.6655], ["O", 0.0696, 0.0775, 0.8877], ["O", 0.9342, 0.8881, 0.8214], ["N", 0.7209, 0.171, 0.7559], ["Si", 0.3313, 0.5278, 0.6277], ["O", 0.0028, 0.8392, 0.9173], ["O", 0.4852, 0.7837, 0.8038], ["Si", 0.1486, 0.2527, 0.8938], ["N", 0.0779, 0.8266, 0.8633], ["O", 0.3653, 0.7108, 0.9634], ["O", 0.8548, 0.179, 0.9648], ["Al", 0.3585, 0.8413, 0.6333], ["O", 0.9846, 0.295, 0.724], ["Si", 0.9278, 0.0191, 0.8046], ["Al", 0.6707, 0.1154, 0.634], ["N", 0.0893, 0.1815, 0.8061], ["O", 0.3219, 0.7778, 0.8829], ["N", 0.2602, 0.8802, 0.7152], ["O", 0.6989, 0.9846, 0.6508], ["N", 0.6479, 0.3857, 0.6129], ["N", 0.4368, 0.9747, 0.7752], ["Si", 0.4065, 0.1904, 0.8951], ["N", 0.5139, 0.0046, 0.963]]}, "structure_after_r2scan": {"lattice_angstrom": [[9.228, 5.328, 0.0], [-9.228, 5.328, 0.0], [0.0, 0.0, 47.349]], "sites_fractional": [["Si", 0.9908, 0.4915, 0.5799], ["Si", 0.163, 0.8323, 0.5821], ["Si", 1.0, 0.0059, 0.5801], ["Si", 0.1669, 0.3401, 0.5792], ["Si", 0.3333, 0.6722, 0.579], ["Si", 0.3352, 0.1726, 0.5795], ["Si", 0.4917, 0.5021, 0.5781], ["Si", 0.6731, 0.8391, 0.5792], ["Si", 0.4993, 0.0033, 0.5807], ["Si", 0.6577, 0.341, 0.5785], ["Si", 0.8305, 0.6677, 0.5725], ["Si", 0.8371, 0.1681, 0.5786], ["C", 0.1603, 0.6658, 0.5675], ["C", 0.3292, 0.9996, 0.5671], ["C", 0.1668, 0.1705, 0.5663], ["C", 0.3305, 0.5052, 0.5645], ["C", 0.5031, 0.8376, 0.5661], ["C", 0.4949, 0.337, 0.5641], ["C", 0.6635, 0.6675, 0.5658], ["C", 0.8348, 0.003, 0.5647], ["C", 0.6675, 0.173, 0.5673], ["C", 0.8313, 0.5014, 0.5652], ["C", 0.9994, 0.8359, 0.567], ["C", 0.9993, 0.3338, 0.5648], ["Si", 0.1655, 0.6665, 0.5266], ["Si", 0.3322, 0.9991, 0.5266], ["Si", 0.1665, 0.1677, 0.5262], ["Si", 0.3323, 0.5003, 0.5253], ["Si", 0.501, 0.8344, 0.5262], ["Si", 0.4982, 0.333, 0.5251], ["Si", 0.6653, 0.6664, 0.5249], ["Si", 0.8338, 0.0012, 0.5254], ["Si", 0.6665, 0.1673, 0.5264], ["Si", 0.8334, 0.4997, 0.5248], ["Si", 0.0009, 0.8342, 0.5255], ["Si", 0.0004, 0.3333, 0.5255], ["C", 0.1667, 0.5, 0.5124], ["C", 0.3333, 0.8333, 0.5124], ["C", 0.1667, 1.0, 0.5124], ["C", 0.3333, 0.3333, 0.5124], ["C", 0.5, 0.6667, 0.5124], ["C", 0.5, 0.1667, 0.5124], ["C", 0.6667, 0.5, 0.5124], ["C", 0.8333, 0.8333, 0.5124], ["C", 0.6667, 1.0, 0.5124], ["C", 0.8333, 0.3333, 0.5124], ["C", 0.0, 0.6667, 0.5124], ["C", 0.0, 0.1667, 0.5124], ["Si", 0.1667, 0.5, 0.4724], ["Si", 0.3333, 0.8333, 0.4724], ["Si", 0.1667, 1.0, 0.4724], ["Si", 0.3333, 0.3333, 0.4724], ["Si", 0.5, 0.6667, 0.4724], ["Si", 0.5, 0.1667, 0.4724], ["Si", 0.6667, 0.5, 0.4724], ["Si", 0.8333, 0.8333, 0.4724], ["Si", 0.6667, 1.0, 0.4724], ["Si", 0.8333, 0.3333, 0.4724], ["Si", 0.0, 0.6667, 0.4724], ["Si", 0.0, 0.1667, 0.4724], ["C", 0.1667, 0.6667, 0.4591], ["C", 0.3333, 0.0, 0.4591], ["C", 0.1667, 0.1667, 0.4591], ["C", 0.3333, 0.5, 0.4591], ["C", 0.5, 0.8333, 0.4591], ["C", 0.5, 0.3333, 0.4591], ["C", 0.6667, 0.6667, 0.4591], ["C", 0.8333, 0.0, 0.4591], ["C", 0.6667, 0.1667, 0.4591], ["C", 0.8333, 0.5, 0.4591], ["C", 0.0, 0.8333, 0.4591], ["C", 0.0, 0.3333, 0.4591], ["Si", 0.1667, 0.6667, 0.4192], ["Si", 0.3333, 0.0, 0.4192], ["Si", 0.1667, 0.1667, 0.4192], ["Si", 0.3333, 0.5, 0.4192], ["Si", 0.5, 0.8333, 0.4192], ["Si", 0.5, 0.3333, 0.4192], ["Si", 0.6667, 0.6667, 0.4192], ["Si", 0.8333, 0.0, 0.4192], ["Si", 0.6667, 0.1667, 0.4192], ["Si", 0.8333, 0.5, 0.4192], ["Si", 0.0, 0.8333, 0.4192], ["Si", 0.0, 0.3333, 0.4192], ["C", 1.0, 0.5, 0.4061], ["C", 0.1667, 0.8333, 0.4061], ["C", 0.0, 0.0, 0.4061], ["C", 0.1667, 0.3333, 0.4061], ["C", 0.3333, 0.6667, 0.4061], ["C", 0.3333, 0.1667, 0.4061], ["C", 0.5, 0.5, 0.4061], ["C", 0.6667, 0.8333, 0.4061], ["C", 0.5, 1.0, 0.4061], ["C", 0.6667, 0.3333, 0.4061], ["C", 0.8333, 0.6667, 0.4061], ["C", 0.8333, 0.1667, 0.4061], ["Si", 1.0, 0.5, 0.3661], ["Si", 0.1667, 0.8333, 0.3661], ["Si", 0.0, 0.0, 0.3661], ["Si", 0.1667, 0.3333, 0.3661], ["Si", 0.3333, 0.6667, 0.3661], ["Si", 0.3333, 0.1667, 0.3661], ["Si", 0.5, 0.5, 0.3661], ["Si", 0.6667, 0.8333, 0.3661], ["Si", 0.5, 1.0, 0.3661], ["Si", 0.6667, 0.3333, 0.3661], ["Si", 0.8333, 0.6667, 0.3661], ["Si", 0.8333, 0.1667, 0.3661], ["C", 0.1667, 0.6667, 0.3527], ["C", 0.3333, 0.0, 0.3527], ["C", 0.1667, 0.1667, 0.3527], ["C", 0.3333, 0.5, 0.3527], ["C", 0.5, 0.8333, 0.3527], ["C", 0.5, 0.3333, 0.3527], ["C", 0.6667, 0.6667, 0.3527], ["C", 0.8333, 0.0, 0.3527], ["C", 0.6667, 0.1667, 0.3527], ["C", 0.8333, 0.5, 0.3527], ["C", 0.0, 0.8333, 0.3527], ["C", 0.0, 0.3333, 0.3527], ["H", 0.1667, 0.6667, 0.3301], ["H", 0.3333, 0.0, 0.3301], ["H", 0.1667, 0.1667, 0.3301], ["H", 0.3333, 0.5, 0.3301], ["H", 0.5, 0.8333, 0.3301], ["H", 0.5, 0.3333, 0.3301], ["H", 0.6667, 0.6667, 0.3301], ["H", 0.8333, 0.0, 0.3301], ["H", 0.6667, 0.1667, 0.3301], ["H", 0.8333, 0.5, 0.3301], ["H", 0.0, 0.8333, 0.3301], ["H", 0.0, 0.3333, 0.3301], ["Si", 0.0025, 0.4944, 0.9978], ["Si", 0.1623, 0.828, 0.9998], ["Si", 0.0018, 0.9978, 0.9996], ["Si", 0.1694, 0.3324, 0.9992], ["Si", 0.3384, 0.6714, 0.9982], ["Si", 0.3378, 0.1623, 0.9996], ["Si", 0.5016, 0.4971, 0.0018], ["Si", 0.6671, 0.8292, 0.0004], ["Si", 0.5032, 0.9976, 0.0005], ["Si", 0.6674, 0.3283, 0.0003], ["Si", 0.8319, 0.6647, 0.0003], ["Si", 0.837, 0.1659, 0.9992], ["C", 0.1677, 0.664, 0.0117], ["C", 0.3324, 0.9942, 0.0129], ["C", 0.1704, 0.1648, 0.0119], ["C", 0.3353, 0.5013, 0.0122], ["C", 0.5028, 0.8328, 0.0137], ["C", 0.5008, 0.3302, 0.0137], ["C", 0.6678, 0.6642, 0.0145], ["C", 0.835, 0.9977, 0.0124], ["C", 0.6694, 0.1645, 0.0137], ["C", 0.8352, 0.498, 0.0115], ["C", 0.9989, 0.8308, 0.0139], ["C", 0.0027, 0.3315, 0.0137], ["Si", 0.1669, 0.6658, 0.0523], ["Si", 0.3328, 0.9985, 0.0529], ["Si", 0.1673, 0.1662, 0.0525], ["Si", 0.3331, 0.5006, 0.0526], ["Si", 0.5004, 0.8334, 0.0532], ["Si", 0.4999, 0.3324, 0.0533], ["Si", 0.6672, 0.6666, 0.0537], ["Si", 0.8336, 0.9997, 0.0527], ["Si", 0.6675, 0.1662, 0.0531], ["Si", 0.8338, 0.4995, 0.0524], ["Si", 0.9994, 0.8327, 0.0533], ["Si", 0.0004, 0.3332, 0.0529], ["C", 0.1667, 0.5, 0.0664], ["C", 0.3333, 0.8333, 0.0664], ["C", 0.1667, 1.0, 0.0664], ["C", 0.3333, 0.3333, 0.0664], ["C", 0.5, 0.6667, 0.0664], ["C", 0.5, 0.1667, 0.0664], ["C", 0.6667, 0.5, 0.0664], ["C", 0.8333, 0.8333, 0.0664], ["C", 0.6667, 1.0, 0.0664], ["C", 0.8333, 0.3333, 0.0664], ["C", 0.0, 0.6667, 0.0664], ["C", 0.0, 0.1667, 0.0664], ["Si", 0.1667, 0.5, 0.1064], ["Si", 0.3333, 0.8333, 0.1064], ["Si", 0.1667, 1.0, 0.1064], ["Si", 0.3333, 0.3333, 0.1064], ["Si", 0.5, 0.6667, 0.1064], ["Si", 0.5, 0.1667, 0.1064], ["Si", 0.6667, 0.5, 0.1064], ["Si", 0.8333, 0.8333, 0.1064], ["Si", 0.6667, 1.0, 0.1064], ["Si", 0.8333, 0.3333, 0.1064], ["Si", 0.0, 0.6667, 0.1064], ["Si", 0.0, 0.1667, 0.1064], ["C", 0.1667, 0.6667, 0.1197], ["C", 0.3333, 0.0, 0.1197], ["C", 0.1667, 0.1667, 0.1197], ["C", 0.3333, 0.5, 0.1197], ["C", 0.5, 0.8333, 0.1197], ["C", 0.5, 0.3333, 0.1197], ["C", 0.6667, 0.6667, 0.1197], ["C", 0.8333, 0.0, 0.1197], ["C", 0.6667, 0.1667, 0.1197], ["C", 0.8333, 0.5, 0.1197], ["C", 0.0, 0.8333, 0.1197], ["C", 0.0, 0.3333, 0.1197], ["Si", 0.1667, 0.6667, 0.1595], ["Si", 0.3333, 0.0, 0.1595], ["Si", 0.1667, 0.1667, 0.1595], ["Si", 0.3333, 0.5, 0.1595], ["Si", 0.5, 0.8333, 0.1595], ["Si", 0.5, 0.3333, 0.1595], ["Si", 0.6667, 0.6667, 0.1595], ["Si", 0.8333, 0.0, 0.1595], ["Si", 0.6667, 0.1667, 0.1595], ["Si", 0.8333, 0.5, 0.1595], ["Si", 0.0, 0.8333, 0.1595], ["Si", 0.0, 0.3333, 0.1595], ["C", 1.0, 0.5, 0.1727], ["C", 0.1667, 0.8333, 0.1727], ["C", 0.0, 0.0, 0.1727], ["C", 0.1667, 0.3333, 0.1727], ["C", 0.3333, 0.6667, 0.1727], ["C", 0.3333, 0.1667, 0.1727], ["C", 0.5, 0.5, 0.1727], ["C", 0.6667, 0.8333, 0.1727], ["C", 0.5, 1.0, 0.1727], ["C", 0.6667, 0.3333, 0.1727], ["C", 0.8333, 0.6667, 0.1727], ["C", 0.8333, 0.1667, 0.1727], ["Si", 1.0, 0.5, 0.2127], ["Si", 0.1667, 0.8333, 0.2127], ["Si", 0.0, 0.0, 0.2127], ["Si", 0.1667, 0.3333, 0.2127], ["Si", 0.3333, 0.6667, 0.2127], ["Si", 0.3333, 0.1667, 0.2127], ["Si", 0.5, 0.5, 0.2127], ["Si", 0.6667, 0.8333, 0.2127], ["Si", 0.5, 1.0, 0.2127], ["Si", 0.6667, 0.3333, 0.2127], ["Si", 0.8333, 0.6667, 0.2127], ["Si", 0.8333, 0.1667, 0.2127], ["C", 0.1667, 0.6667, 0.226], ["C", 0.3333, 0.0, 0.226], ["C", 0.1667, 0.1667, 0.226], ["C", 0.3333, 0.5, 0.226], ["C", 0.5, 0.8333, 0.226], ["C", 0.5, 0.3333, 0.226], ["C", 0.6667, 0.6667, 0.226], ["C", 0.8333, 0.0, 0.226], ["C", 0.6667, 0.1667, 0.226], ["C", 0.8333, 0.5, 0.226], ["C", 0.0, 0.8333, 0.226], ["C", 0.0, 0.3333, 0.226], ["H", 0.1667, 0.6667, 0.2486], ["H", 0.3333, 0.0, 0.2486], ["H", 0.1667, 0.1667, 0.2486], ["H", 0.3333, 0.5, 0.2486], ["H", 0.5, 0.8333, 0.2486], ["H", 0.5, 0.3333, 0.2486], ["H", 0.6667, 0.6667, 0.2486], ["H", 0.8333, 0.0, 0.2486], ["H", 0.6667, 0.1667, 0.2486], ["H", 0.8333, 0.5, 0.2486], ["H", 0.0, 0.8333, 0.2486], ["H", 0.0, 0.3333, 0.2486], ["N", 0.3364, 0.6744, 0.6151], ["O", 0.6031, 0.5839, 0.9195], ["Si", 0.5831, 0.8922, 0.8307], ["Si", 0.3579, 0.2235, 0.6843], ["Si", 0.0065, 0.512, 0.8319], ["N", 0.9404, 0.4376, 0.6149], ["O", 0.3913, 0.5764, 0.8902], ["N", 0.0114, 0.3318, 0.6656], ["Si", 0.5072, 0.1443, 0.8367], ["N", 0.8065, 0.3535, 0.7088], ["N", 0.7677, 0.0212, 0.82], ["N", 0.5343, 0.8189, 0.7437], ["Si", 0.9914, 0.8294, 0.9523], ["O", 0.5025, 0.9863, 0.8364], ["Si", 0.8724, 0.9027, 0.7391], ["O", 0.0064, 0.9798, 0.9648], ["N", 0.0037, 0.0075, 0.6164], ["Si", 0.0016, 0.3284, 0.6313], ["Si", 0.5943, 0.7109, 0.7254], ["O", 0.5183, 0.1963, 0.9189], ["O", 0.1844, 0.9002, 0.8108], ["O", 0.8939, 0.9565, 0.7718], ["O", 0.8193, 0.2198, 0.8657], ["O", 0.0865, 0.6439, 0.6668], ["O", 0.6774, 0.2239, 0.8182], ["Si", 0.0383, 0.9745, 0.6832], ["N", 0.9684, 0.3447, 0.8202], ["Si", 0.5147, 0.8468, 0.9493], ["O", 0.164, 0.3319, 0.965], ["N", 0.6041, 0.0358, 0.7016], ["O", 0.5246, 0.5087, 0.9673], ["Si", 0.1085, 0.3053, 0.8277], ["O", 0.6486, 0.3018, 0.966], ["N", 0.0374, 0.3038, 0.9114], ["O", 0.0043, 0.8252, 0.668], ["O", 0.8991, 0.9838, 0.6683], ["N", 0.4992, 0.0007, 0.6162], ["O", 0.3019, 0.2599, 0.7132], ["Si", 0.4753, 0.5403, 0.6815], ["Si", 0.4811, 0.3555, 0.6286], ["N", 0.4647, 0.4952, 0.6142], ["Al", 0.1505, 0.6973, 0.87], ["N", 0.47, 0.1557, 0.6913], ["N", 0.2427, 0.6527, 0.7729], ["Al", 0.0082, 0.3224, 0.9504], ["N", 0.2007, 0.0944, 0.6691], ["Si", 0.6603, 0.0058, 0.734], ["N", 0.9724, 0.4525, 0.7613], ["Si", 0.0295, 0.8042, 0.8287], ["O", 0.6108, 0.7319, 0.6888], ["Si", 0.141, 0.8987, 0.7368], ["Si", 0.6555, 0.6564, 0.9529], ["O", 0.9967, 0.4985, 0.8688], ["Si", 0.4594, 0.7594, 0.889], ["O", 0.269, 0.017, 0.8985], ["Al", 0.5889, 0.1365, 0.7837], ["O", 0.2638, 0.4319, 0.8124], ["N", 0.0243, 0.942, 0.7194], ["Si", 0.8561, 0.3097, 0.7408], ["Si", 0.098, 0.9326, 0.8916], ["O", 0.1265, 0.8165, 0.9653], ["O", 0.3558, 0.5506, 0.6622], ["Si", 0.0275, 0.7245, 0.6462], ["N", 0.5483, 0.8547, 0.9154], ["Si", 0.9935, 0.3871, 0.6963], ["Si", 0.6613, 0.2281, 0.6896], ["Si", 0.981, 0.3312, 0.88], ["N", 0.1621, 0.8393, 0.6209], ["Al", 0.1805, 0.0423, 0.6315], ["N", 0.3322, 0.3047, 0.9022], ["N", 0.8556, 0.158, 0.6161], ["Si", 0.208, 0.7142, 0.6924], ["Si", 0.3515, 0.3828, 0.7373], ["N", 0.7149, 0.2744, 0.6554], ["Al", 0.2978, 0.611, 0.8084], ["N", 0.2188, 0.4001, 0.7531], ["O", 0.23, 0.0283, 0.7607], ["O", 0.7418, 0.7285, 0.7396], ["N", 0.3459, 0.1907, 0.6158], ["N", 0.4688, 0.5335, 0.7183], ["O", 0.5526, 0.792, 0.8576], ["Si", 0.4155, 0.9742, 0.6954], ["N", 0.8251, 0.6866, 0.9628], ["O", 0.8598, 0.6016, 0.6389], ["Si", 0.7935, 0.4255, 0.6336], ["O", 0.4341, 0.1498, 0.8045], ["N", 0.1659, 0.3713, 0.6156], ["Si", 0.1443, 0.504, 0.7471], ["N", 0.1127, 0.309, 0.8625], ["N", 0.7886, 0.9745, 0.7211], ["N", 0.6429, 0.804, 0.9639], ["O", 0.1871, 0.6198, 0.8347], ["O", 0.7193, 0.8491, 0.6126], ["N", 0.3586, 0.8335, 0.6721], ["Si", 0.4145, 0.8001, 0.7692], ["Al", 0.7219, 0.9394, 0.6848], ["Si", 0.3034, 0.9995, 0.788], ["O", 0.0047, 0.476, 0.9637], ["O", 0.3972, 0.3294, 0.7662], ["N", 0.1432, 0.5546, 0.7116], ["N", 0.4743, 0.2175, 0.8625], ["Al", 0.2362, 0.3022, 0.783], ["O", 0.3664, 0.1552, 0.9653], ["Al", 0.02, 0.6245, 0.7771], ["O", 0.0355, 0.7599, 0.7558], ["Si", 0.4441, 0.4844, 0.9074], ["Si", 0.5117, 0.1568, 0.9524], ["N", 0.9636, 0.6257, 0.815], ["Si", 0.8459, 0.9919, 0.6314], ["Si", 0.8089, 0.1957, 0.8314], ["N", 0.4726, 0.3865, 0.6658], ["O", 0.067, 0.0679, 0.8875], ["O", 0.9269, 0.8736, 0.8214], ["N", 0.715, 0.1554, 0.7564], ["Si", 0.327, 0.522, 0.6278], ["O", 0.0046, 0.834, 0.9179], ["O", 0.4782, 0.7694, 0.8041], ["Si", 0.1454, 0.2428, 0.8939], ["N", 0.0687, 0.8117, 0.8636], ["O", 0.3623, 0.707, 0.9639], ["O", 0.8541, 0.1756, 0.9652], ["Al", 0.355, 0.8363, 0.6333], ["O", 0.9768, 0.2808, 0.724], ["Si", 0.9202, 0.0044, 0.8047], ["Al", 0.6692, 0.1116, 0.6339], ["N", 0.0813, 0.1668, 0.8063], ["O", 0.3139, 0.7647, 0.8827], ["N", 0.2541, 0.8677, 0.7155], ["O", 0.698, 0.9827, 0.6513], ["N", 0.6438, 0.3807, 0.6133], ["N", 0.4298, 0.9599, 0.7759], ["Si", 0.4043, 0.1808, 0.895], ["N", 0.5123, 0.0009, 0.9632]]}, "definitions": "The barrier for holes is the channel's valence edge less the insulator's, and that for electrons is the insulator's conduction edge less the channel's. By our own rule, the glass's valence edge passes over one filled level for every 20 anions, which in oxides usually puts it 0.2 to 0.7 eV under the highest, and with nitrogen can put it further. Its conduction edge passes over up to as many empty levels that are spread over fewer than ten atoms.", "run_times": ["r²SCAN and HSE06 on the channel's crystal (8 atoms): 8 s on 16 vCPUs (Intel Xeon).", "melt, quench and vibrations of the glass with PET-MAD, 6 runs (126 atoms): 1,090 to 1,171 s each on 4 vCPUs (Intel Xeon).", "r²SCAN relaxation of the glass in the DFT code, 5 runs (126 atoms): 115 to 308 s each on 16 vCPUs (AMD EPYC, Intel Xeon).", "levels of the glass in the DFT code, once with HSE06 and twice with dielectric-dependent PBE0, 5 runs (126 atoms): 149 to 231 s each on 16 vCPUs (AMD EPYC).", "r²SCAN relaxation of the glass in the DFT code, with no result: 765 s on 16 vCPUs (Intel Xeon).", "melt and quench of the insulator on the channel with PET-MAD, 10 runs (301 atoms): 784 to 2,051 s each on 16 vCPUs (AMD EPYC, Intel Xeon).", "r²SCAN relaxation of the stack in the DFT code, 10 runs (397 atoms): 157 to 640 s each on 16 vCPUs (AMD EPYC, Intel Xeon)."]}